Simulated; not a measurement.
{"formula": "CsPtNpS3", "space_group": "Cmcm", "property": "Bader charges", "method": {"name": "r²SCAN+rVV10, with Bader's analysis of the density", "program": "our DFT code", "known_error": "In our tests on over 100 crystals, our DFT code's and VASP's mean charges of an element differed by 0.01 e in the median, and by about 0.3 e at most, in perchlorates, where our DFT code's match a calculation with all the electrons."}, "notes": ["Sites are numbered by element in the order of the structure's list, and are given only where an element's atoms differ by 0.05 e or more.", "A Bader charge is not an oxidation state: in a salt it's usually smaller, and in an alloy it also counts how the atoms share the space.", "Our own script averages the atoms' charges, and gives any maximum of the density on a bond between two like atoms of a non-metal or metalloid to those atoms.", "Electrons between the atoms, as in an electride, count as an atom's unless the density has a maximum there.", "The values leave out spin–orbit coupling.", "The remaining notes are on the crystal's structure and ground state.", "A partly filled 5f shell has several states in r²SCAN, and a calculation can end in one that is up to 0.1 eV per atom above the lowest, with another gap and another ranking of the magnetic orders.", "The ground state's moments on neptunium are the spins alone, without the orbital moments that spin–orbit coupling brings. The real moments on neptunium, and their order, may be quite different, or they may vanish.", "r²SCAN puts the filled 5f levels of neptunium too high and the empty ones too low, which can close a gap, and then makes its magnetic order unreliable.", "r²SCAN+rVV10 can give a metal moments that are too large, or that the real one lacks, and can choose the wrong order."], "caution": "The crystal's structure or ground state is in some doubt; see the notes after the results.", "structure": {"cell": {"a": 3.871, "b": 15.357, "c": 10.334}, "sites": [["Cs", "4c", 0, 0.2589, 0.25], ["Pt", "4c", 0, 0.5355, 0.25], ["Np", "4a", 0, 0, 0], ["S", "4c", 0, 0.9475, 0.25], ["S", "8f", 0, 0.3802, 0.5503]], "relaxed_in": "r²SCAN+rVV10", "starting_structure": "a calculated one from the Alexandria database"}, "values": {"mean_charges_e": {"Cs": 0.81, "Pt": -0.1, "Np": 1.92, "S": -0.88}, "charges_of_unlike_sites_e": {"S1": -0.71, "S2": -0.96}, "mean_basin_volumes_Å3": {"Cs": 34.6, "Pt": 21.1, "Np": 18.3, "S": 26.5}}, "ground_state": {"method": "r²SCAN+rVV10", "program": "our DFT code", "energy_above_hull_meV_per_atom": 84, "magnetic_order": "ferromagnetic", "kind_of_order_is_decided_in_this_method": false}, "notes_on_the_results": {"notes": ["The remaining notes are on the crystal's structure and ground state.", "The magnetic order is undecided, since the lowest states are too close to rank with confidence.", "Spin–orbit coupling takes the ground state's density of states at the Fermi level from 0.31 to 0.38 per eV per atom."]}, "run_times": {"this_property": ["Our DFT code, r²SCAN+rVV10 single point with Bader charges (12 atoms, 320 k-points, spin-polarised): 73 s on 16 vCPUs (Intel Xeon)."]}}